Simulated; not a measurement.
{"formula": "SrRh3Ge2", "space_group": "P6/mmm", "property": "electric field gradients and quadrupole couplings", "method": {"name": "r²SCAN", "program": "dft", "known_error": "In our tests on 74 crystals, 83 quadrupole couplings of various elements lay typically 10% from the measured ones, and within 25% four times in five, though small ones can be far off."}, "notes": ["The gradients are for atoms at rest. Vzz is the tensor's principal value of largest size. A coupling is the size of eQVzz/h, for the isotope's tabulated quadrupole moment Q (Stone, IAEA, INDC(NDS)-0833, 2021)."], "caution": "Some of these results are doubtful; see the notes after them.", "values": {"sites": {"Sr": {"Vzz_1e21_V_per_m2": 5.01, "asymmetry": 0.0, "isotope": "87Sr", "quadrupole_coupling_size_MHz": 37.0, "highest_NQR_line_MHz": 6.16}, "Rh": {"Vzz_1e21_V_per_m2": 5.0, "asymmetry": 0.4}, "Ge": {"Vzz_1e21_V_per_m2": -8.33, "asymmetry": 0.0, "Vzz_axis": "along c", "isotope": "73Ge", "quadrupole_coupling_size_MHz": 39.5, "highest_NQR_line_MHz": 6.58}}}, "structure": {"cell": {"a": 5.737, "c": 3.704}, "sites": [["Sr", "1a", 0, 0, 0], ["Rh", "3g", 0.5, 0, 0.5], ["Ge", "2c", "1/3", "2/3", 0]], "relaxed_in": "r²SCAN", "starting_structure": "a calculated one from the Alexandria database"}, "ground_state": {"method": "r²SCAN", "program": "dft", "energy_above_hull_meV_per_atom": 0, "magnetic_order": "none"}, "notes_on_the_results": {"notes": ["By Löwdin's projections, Ge's p orbital along the axis of Vzz holds 0.98 electrons, and the two across it 0.90 each on average. These counts move charge from anions to cations, so they compare only between sites with like neighbours, and to about 0.03 electron. In our tests an imbalance of under 0.2 electron followed the gradient poorly.", "At Sr and Rh, a coarser mesh of k-points may change the gradient by up to a quarter, or by 0.04 × 10²¹ V/m² where it is small."]}, "run_times": {"this_property": ["r²SCAN single point with electric field gradients, 2 runs (6 atoms): 15 s (2,057 k-points) and 27 s (4,312 k-points) on 4 vCPUs (AMD EPYC).", "r²SCAN single point (6 atoms, 1,053 k-points): 16 s on 4 vCPUs (AMD EPYC).", "Together these used 3.9 vCPU-minutes."]}}